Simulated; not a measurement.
{"formula": "NiRhS4", "space_group": "P2_1/c", "property": "altermagnetism and spin splitting", "method": {"name": "r²SCAN", "program": "The DFT code and BoltzTraP2 26.3.1", "known_error": "Its classing of a given order agreed with a second analysis for all 137 antiferromagnets in our tests, and r²SCAN overstated the largest splitting by 40% in the one metal that we set against photoemission (Yang et al., arXiv:2405.12575)."}, "notes": ["In the calculated order, spins are opposed in all of the Ni–Ni pairs at 4.02 Å and in none at 5.68 Å. The real crystal's pattern can be another.", "The remaining notes are on the crystal's structure and ground state.", "Without a U, r²SCAN can turn an insulating sulfide or selenide with moments into a metal, as r²SCAN did GaV₄S₈ in our tests, though most such metals had no gap in HSE06 either.", "r²SCAN can give a metal moments that are too large, or that the real one lacks, and can choose the wrong order."], "values": {"is_altermagnet": true, "largest_spin_moment_within_a_sphere_μB": 1.07, "wave_type": "d", "mean_splitting_in_the_top_1_eV_of_filled_states_eV": 0.106, "mean_splitting_in_the_bottom_1_eV_of_empty_states_eV": 0.057, "largest_splitting_in_those_filled_states_eV": 0.516, "largest_spin_polarisation_of_a_current_percent": 23, "is_clearly_below_other_sorts_of_order": null, "best_other_order_less_best_altermagnet_meV_per_magnetic_atom": 4.6}, "structure": {"cell": {"a": 5.731, "b": 5.677, "c": 5.699, "beta": 90.81}, "sites": [["Ni", "2a", 0, 0, 0], ["Rh", "2d", 0.5, 0, 0.5], ["S", "4e", 0.1047, 0.1063, 0.3948], ["S", "4e", 0.3936, 0.6075, 0.3911]], "relaxed_in": "r²SCAN", "starting_structure": "a calculated one from the Alexandria database"}, "ground_state": {"method": "r²SCAN", "program": "dft", "energy_above_hull_meV_per_atom": 48, "magnetic_order": "antiferromagnetic"}, "notes_on_the_results": {"notes": ["It is an altermagnet, of d-wave type. No translation or inversion takes one spin's atoms to the other's, but a twofold screw rotation does. So the two spins' bands are split, with a sign that changes across two surfaces through Γ. Of the orders that were searched, the best that isn't an altermagnet lies 4.6 meV per Ni higher. That compares the best order of each sort on the structure and k-points of the search's rougher runs, and so leaves out what each gains by relaxing. An order that alternates from cell to cell is no altermagnet. For each of the 7 distinct ways to double the cell, the one that is most like this order was also run, with no atom moved from this order's own relaxed structure. The lowest of those, which alternates across the (100) planes, lies 5.6 meV per Ni higher. The energy that is given for the best other order counts the lowest of the doubled cells too.", "The splittings leave out spin–orbit coupling, and are between each band and the same band of the other spin at its k-point. A mean splitting is over a mesh of 1,009 k-points that is skewed to keep off the planes where symmetry allows no splitting. The largest splitting found in the top 1 eV of the filled states is 0.52 eV, between −0.45 and +0.07 eV from the Fermi level, at a point near k = (0.22, 0.32, 0.35). Bands are paired in order of energy, which understates a splitting where they cross. By BoltzTraP2, at 300 K and with one relaxation time for both spins, a current is polarised by up to 23%, one way roughly along [2 3 2] and the other way roughly along [2 −3 2]. Here k is in the reciprocal axes of the conventional cell."]}, "run_times": {"this_property": ["r²SCAN single point with band energies (12 atoms, 432 k-points, bands at 504 k-points, spin-polarised): 48 s on 16 vCPUs (AMD EPYC).", "BoltzTraP2, band interpolation and Boltzmann transport for one spin (12 atoms, 6 bands, 516 irreducible k-points): 4 s on 16 vCPUs (AMD EPYC).", "r²SCAN single point, 8 runs (spin-polarised): from 22 s (12 atoms, 256 k-points) to 60 s (24 atoms, 128 k-points) on 16 vCPUs (AMD EPYC), summing to 5.5 min.", "Together these used 1.7 vCPU-hours."]}}